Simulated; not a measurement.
{"material": "amorphous SiO₂/largely crystalline HfO₂ with an oxide layer of 75% Mo and 25% Ge", "family": "dipole layers between amorphous silica and largely crystalline hafnia", "design": {"dopant": "Ge", "codopant": "Mo", "share": 75}, "added_cations_1e14_per_cm2": {"Ge": 1.81, "Mo": 5.44}, "method": "Learned potentials made this structure. NEP89 quenched the two films, and PET-MAD relaxed them, and then, with every mass set to 25 u, melted the middle of the stack at 5000 K, held it at 3200 K for 4.5 ps, cooled it to 1400 K in 9 ps and then to 100 K, and relaxed it. r²SCAN at 500 eV (PAW, Γ point, dipole correction) then relaxed it for up to 12 steps, towards 0.12 eV/Å. Atoms tagged 0 stayed where the potentials put them, and those tagged 2 moved as one body. The undoped stacks' and crystalline oxides' values were calculated beforehand in the DFT code, with the same PAW files. A threshold shift is the vacuum step of a blank, which is the same stack with a layer of HfO₂, less this stack's.", "check_against_measurements": "This method missed its check: for six elements, differences between mean shifts were 0.32 V off, where 0.25 was allowed and predicting no change gives 0.44. That supports a large change's direction, and not its size. The other quantities are unchecked. No measured shift was compared for Ge. No measured shift was compared for Mo.", "limits": "There is no silicon channel, gate metal or fixed charge, and the layer was put at the interface by hand. The potentials have no explicit long-range electrostatics. PET-MAD's energies favour large dipoles more than r²SCAN's do, so it probably exaggerates differences between layers. The slab's free faces can set its gap. The melt's height is fixed by an assumed volume for each oxide, which the added thickness mostly repeats.", "note": "This is one small glass. Its step scatters from glass to glass by 0.6 to 1.2 V, depending on the layer, so only the mean of many is a prediction. A state's shares are as the DFT code divides it among the atoms, and another division would give other shares.", "zero_of_the_shifts": "The blank only adds HfO₂ to HfO₂, which should shift nothing, yet its vacuum step lies 0.26 ± 0.05 V from that of the stack with no layer, for an unknown cause. So the zero of these shifts is unsure by about that much, and those from the blank were mostly more negative than the measured ones. This layer's mean shift is negative from the blank and positive from the stack with no layer, so the calculation doesn't show which way it moves a threshold.", "threshold_shift_of_all_cells_V": {"mean": -0.179, "standard_error": 0.084, "cells": 123, "mean_from_the_stack_with_no_layer": 0.086}, "r2SCAN": {"vacuum_step_hafnia_less_silica_eV": -1.329, "slab_gap_eV": 2.263, "highest_filled_state_shares": {"O": 0.95, "Si": 0.0, "Hf": 0.04, "Mo": 0.0, "Ge": 0.0}, "lowest_empty_state_shares": {"O": 0.37, "Si": 0.0, "Hf": 0.02, "Mo": 0.61, "Ge": 0.0}, "threshold_shift_V": -0.191, "largest_force_left_eV_per_angstrom": 0.257, "dopants": {"Ge": {"effective_coordination_number": 3.98, "oxygen_bond_angstrom": 1.747, "share_of_its_oxygens_on_Si": 0.38, "share_of_its_oxygens_on_Hf": 0.25}, "Mo": {"effective_coordination_number": 4.21, "oxygen_bond_angstrom": 1.811, "share_of_its_oxygens_on_Si": 0.04, "share_of_its_oxygens_on_Hf": 0.56}}, "Si_O_Si_bridges": 46, "oxygens_on_one_Si": 4, "O_O_bonds": 0}, "structure_from_the_learned_potentials": {"cell_angstrom": [10.5, 10.5, 31.0], "elements": "O Si O Si O O O Si O O Si Si O O Si Si O Si O Si O O O O O O Si O O Si Si O Si O O O O O O O O O Si O Si Si Si Si O O O O O O O O Si Si O O O O Si Si O O Si O O O O Si O O Hf O Hf O O O O O O O Hf Hf O Hf O O O O O O O O O O O Hf O Hf O O O Hf Hf O Hf O Hf O O O O Hf O O O O O Hf Hf Hf O Hf O Hf O O O O O Hf Hf O Hf Hf Hf O Hf O Hf O O O O O O O Mo Ge O Ge Mo O Mo O Mo Mo O O O O O O O Mo O O O O O O", "tags": "100110101110011100010110001110011100100000011001011110001000101100111110121121111111111222122111222222212111222122212121222111112221211222211122111111111111111111111111111111", "positions_angstrom": [[5.565, 1.291, 12.514], [8.084, 5.656, 6.874], [2.458, 1.23, 8.07], [1.922, 0.853, 12.29], [4.0, 6.074, 10.188], [4.621, 7.228, 5.779], [2.499, 3.127, 10.088], [8.967, 0.831, 7.458], [3.89, 8.168, 15.636], [5.632, 8.092, 10.634], [3.031, 3.496, 11.562], [7.81, 8.662, 7.075], [7.625, 8.585, 8.708], [8.294, 6.789, 10.79], [3.02, 6.352, 11.466], [6.554, 9.136, 9.813], [8.011, 5.58, 8.502], [2.859, 3.557, 6.041], [8.404, 7.239, 6.547], [8.029, 6.767, 12.394], [5.014, 1.647, 7.516], [8.553, 8.226, 12.881], [0.76, 0.556, 13.372], [6.356, 9.006, 6.443], [0.539, 3.223, 8.238], [4.599, 8.04, 8.242], [5.905, 2.555, 11.555], [9.262, 4.406, 10.633], [6.446, 6.723, 12.726], [5.016, 5.669, 6.193], [3.93, 6.607, 8.668], [7.372, 9.882, 10.992], [1.223, 7.399, 9.471], [2.513, 4.94, 12.036], [9.648, 1.973, 6.509], [4.716, 5.544, 7.771], [1.359, 0.662, 10.752], [10.43, 6.488, 9.226], [6.643, 5.344, 6.109], [5.637, 10.237, 9.032], [2.336, 6.854, 8.426], [2.965, 3.714, 7.652], [6.07, 1.26, 8.664], [7.255, 3.302, 12.014], [5.36, 7.798, 12.214], [10.417, 3.417, 6.72], [4.815, 8.59, 6.713], [8.56, 9.641, 12.063], [9.85, 0.458, 8.752], [9.874, 9.674, 11.151], [6.713, 10.225, 19.862], [2.409, 2.376, 12.521], [1.736, 7.198, 10.997], [3.967, 4.629, 5.446], [7.546, 1.38, 8.016], [0.984, 8.976, 9.318], [4.775, 0.09, 13.229], [3.644, 0.997, 6.928], [3.87, 9.921, 6.498], [9.304, 4.615, 6.489], [4.64, 3.549, 11.661], [1.226, 3.705, 5.737], [9.038, 5.789, 9.755], [8.728, 3.972, 12.136], [8.76, 9.914, 6.67], [3.258, 1.998, 5.681], [0.246, 10.258, 9.938], [5.519, 9.184, 13.012], [6.025, 2.154, 9.995], [8.661, 5.388, 12.97], [8.482, 0.363, 13.11], [2.073, 2.758, 8.604], [1.426, 7.719, 21.843], [3.184, 9.134, 23.732], [8.419, 3.763, 20.215], [3.136, 5.008, 16.318], [1.432, 8.019, 24.018], [0.001, 7.375, 19.707], [4.9, 10.476, 21.551], [8.344, 10.43, 21.676], [3.244, 10.463, 12.665], [5.142, 3.938, 18.131], [0.669, 1.212, 17.762], [1.557, 2.775, 15.437], [3.127, 1.114, 21.386], [3.189, 6.395, 21.378], [3.111, 10.243, 19.819], [10.182, 0.106, 25.121], [8.431, 4.204, 25.547], [4.93, 4.203, 25.554], [4.818, 9.53, 17.834], [8.434, 1.398, 25.496], [1.434, 9.458, 25.544], [4.88, 7.785, 21.836], [4.869, 5.243, 21.638], [8.458, 5.294, 21.719], [10.181, 9.134, 23.731], [8.431, 9.456, 25.547], [4.931, 6.647, 25.497], [3.183, 5.354, 25.123], [10.179, 1.357, 23.536], [3.184, 0.103, 25.123], [1.429, 6.648, 25.49], [8.406, 2.485, 21.898], [1.428, 1.399, 25.493], [6.672, 6.352, 21.419], [1.467, 8.98, 20.097], [10.155, 4.847, 19.917], [6.682, 0.104, 25.123], [3.184, 3.884, 23.732], [8.43, 2.768, 24.021], [9.957, 10.104, 19.897], [6.678, 3.885, 23.733], [3.184, 1.357, 23.541], [4.932, 9.455, 25.55], [1.321, 3.652, 20.12], [6.676, 6.608, 23.541], [0.806, 6.074, 17.012], [6.679, 9.136, 23.731], [1.411, 2.458, 21.868], [10.182, 6.606, 23.536], [8.43, 8.019, 24.02], [6.68, 5.353, 25.125], [9.926, 10.181, 17.567], [8.512, 7.845, 21.666], [10.155, 1.067, 21.445], [3.192, 7.741, 19.875], [4.795, 9.064, 20.078], [1.435, 4.206, 25.546], [3.183, 6.607, 23.539], [4.935, 1.398, 25.499], [8.732, 6.317, 17.858], [8.433, 6.645, 25.491], [10.263, 6.258, 21.389], [5.053, 3.746, 20.262], [10.183, 3.882, 23.732], [4.932, 8.017, 24.022], [1.434, 2.768, 24.019], [10.183, 5.354, 25.12], [3.536, 2.26, 17.171], [6.623, 1.153, 21.468], [8.559, 8.797, 18.526], [4.931, 2.767, 24.023], [6.68, 1.359, 23.539], [2.435, 10.49, 16.176], [9.754, 8.448, 16.405], [6.629, 7.824, 20.003], [6.655, 2.455, 19.998], [9.6, 1.311, 15.496], [10.151, 2.396, 19.992], [8.407, 2.479, 16.728], [9.755, 1.364, 13.758], [3.888, 7.213, 12.505], [1.962, 1.637, 16.737], [10.13, 7.244, 17.731], [4.876, 0.242, 14.881], [8.131, 9.115, 20.232], [0.954, 8.934, 18.131], [0.873, 4.479, 15.862], [3.431, 4.088, 17.753], [9.691, 2.926, 12.929], [1.542, 3.693, 18.007], [3.239, 4.998, 19.5], [1.54, 5.164, 21.533], [8.262, 0.903, 17.618], [1.373, 10.455, 21.572], [8.311, 3.547, 18.133], [4.088, 9.715, 16.23], [0.958, 5.28, 14.407], [3.228, 2.571, 19.988], [7.008, 2.688, 15.824], [9.695, 3.924, 15.971], [6.72, 4.964, 19.986], [4.951, 2.484, 21.924]]}, "structure_after_r2SCAN": {"cell_angstrom": [10.5, 10.5, 31.0], "elements": "O Si O Si O O O Si O O Si Si O O Si Si O Si O Si O O O O O O Si O O Si Si O Si O O O O O O O O O Si O Si Si Si Si O O O O O O O O Si Si O O O O Si Si O O Si O O O O Si O O Hf O Hf O O O O O O O Hf Hf O Hf O O O O O O O O O O O Hf O Hf O O O Hf Hf O Hf O Hf O O O O Hf O O O O O Hf Hf Hf O Hf O Hf O O O O O Hf Hf O Hf Hf Hf O Hf O Hf O O O O O O O Mo Ge O Ge Mo O Mo O Mo Mo O O O O O O O Mo O O O O O O", "tags": "100110101110011100010110001110011100100000011001011110001000101100111110121121111111111222122111222222212111222122212121222111112221211222211122111111111111111111111111111111", "positions_angstrom": [[5.548, 1.284, 12.37], [8.084, 5.656, 6.874], [2.458, 1.23, 8.07], [1.872, 0.898, 12.262], [4.001, 6.09, 10.195], [4.621, 7.228, 5.779], [2.488, 3.147, 10.087], [8.967, 0.831, 7.458], [3.047, 8.995, 15.778], [5.622, 8.134, 10.654], [3.012, 3.526, 11.562], [7.81, 8.662, 7.075], [7.625, 8.585, 8.708], [8.271, 6.83, 10.773], [3.018, 6.373, 11.471], [6.567, 9.15, 9.822], [8.011, 5.58, 8.502], [2.859, 3.557, 6.041], [8.404, 7.239, 6.547], [8.019, 6.8, 12.38], [5.014, 1.647, 7.516], [8.568, 8.244, 12.882], [0.717, 0.641, 13.364], [6.356, 9.006, 6.443], [0.539, 3.223, 8.238], [4.599, 8.04, 8.242], [5.881, 2.602, 11.494], [9.238, 4.441, 10.565], [6.443, 6.781, 12.743], [5.016, 5.669, 6.193], [3.93, 6.607, 8.668], [7.386, 9.897, 11.002], [1.224, 7.401, 9.469], [2.501, 4.968, 12.055], [9.648, 1.973, 6.509], [4.716, 5.544, 7.771], [1.328, 0.71, 10.724], [10.43, 6.488, 9.226], [6.643, 5.344, 6.109], [5.637, 10.237, 9.032], [2.336, 6.854, 8.426], [2.965, 3.714, 7.652], [6.07, 1.26, 8.664], [7.228, 3.335, 11.968], [5.345, 7.841, 12.234], [10.417, 3.417, 6.72], [4.815, 8.59, 6.713], [8.574, 9.667, 12.081], [9.85, 0.458, 8.752], [9.884, 9.696, 11.163], [6.352, 11.612, 19.564], [2.399, 2.403, 12.524], [1.736, 7.209, 10.991], [3.967, 4.629, 5.446], [7.546, 1.38, 8.016], [0.984, 8.976, 9.318], [4.715, 0.147, 13.122], [3.644, 0.997, 6.928], [3.87, 9.921, 6.498], [9.304, 4.615, 6.489], [4.62, 3.587, 11.648], [1.226, 3.705, 5.737], [9.026, 5.834, 9.739], [8.698, 4.013, 12.046], [8.76, 9.914, 6.67], [3.258, 1.998, 5.681], [0.241, 10.261, 9.931], [5.458, 9.23, 13.046], [6.006, 2.214, 9.94], [8.631, 5.399, 12.922], [8.484, 0.388, 13.136], [2.073, 2.758, 8.604], [1.043, 9.111, 21.579], [2.812, 10.53, 23.465], [8.038, 5.153, 19.974], [2.736, 6.138, 15.987], [1.06, 9.416, 23.75], [-0.247, 8.668, 19.394], [4.548, 11.86, 21.31], [7.966, 11.825, 21.396], [3.189, 10.477, 12.57], [4.78, 5.332, 17.901], [0.492, 2.431, 17.571], [1.36, 3.934, 15.176], [2.78, 2.484, 21.114], [2.806, 7.758, 21.127], [2.778, 11.604, 19.551], [9.81, 1.503, 24.853], [8.059, 5.6, 25.279], [4.558, 5.6, 25.286], [4.454, 10.523, 17.658], [8.062, 2.794, 25.228], [1.062, 10.854, 25.277], [4.522, 9.163, 21.586], [4.497, 6.637, 21.397], [8.091, 6.682, 21.456], [9.809, 10.53, 23.464], [8.059, 10.852, 25.279], [4.56, 8.043, 25.229], [2.811, 6.75, 24.855], [9.807, 2.753, 23.268], [2.812, 1.499, 24.856], [1.057, 8.044, 25.222], [8.035, 3.878, 21.634], [1.056, 2.796, 25.225], [6.308, 7.748, 21.158], [1.114, 10.354, 19.832], [9.782, 6.198, 19.663], [6.31, 1.501, 24.855], [2.812, 5.28, 23.464], [8.058, 4.165, 23.753], [9.635, 11.366, 19.755], [6.306, 5.281, 23.466], [2.812, 2.753, 23.273], [4.56, 10.851, 25.282], [0.954, 5.023, 19.871], [6.305, 8.004, 23.273], [0.434, 7.268, 16.615], [6.308, 10.532, 23.463], [1.048, 3.843, 21.592], [9.81, 8.002, 23.269], [8.059, 9.416, 23.753], [6.308, 6.749, 24.857], [9.646, 11.472, 17.161], [8.186, 9.238, 21.353], [9.803, 2.428, 21.179], [2.835, 9.096, 19.639], [4.45, 10.405, 19.866], [1.063, 5.602, 25.279], [2.811, 8.004, 23.271], [4.563, 2.794, 25.231], [8.416, 7.656, 17.635], [8.061, 8.041, 25.223], [9.902, 7.642, 21.116], [4.68, 5.148, 20.026], [9.811, 5.278, 23.464], [4.56, 9.413, 23.754], [1.062, 4.164, 23.752], [9.811, 6.75, 24.852], [3.26, 3.508, 17.005], [6.255, 2.536, 21.195], [8.248, 10.192, 18.245], [4.559, 4.163, 23.756], [6.308, 2.755, 23.271], [2.245, 11.714, 15.857], [9.46, 9.641, 16.106], [6.286, 9.21, 19.747], [6.281, 3.847, 19.734], [9.492, 1.94, 15.337], [9.773, 3.745, 19.71], [8.176, 3.851, 16.579], [9.717, 1.498, 13.682], [3.882, 7.231, 12.516], [1.746, 2.803, 16.485], [9.861, 8.492, 17.442], [4.742, 0.522, 14.728], [7.785, 10.52, 19.937], [0.635, 10.228, 17.824], [0.709, 5.666, 15.533], [3.071, 5.323, 17.514], [9.72, 2.956, 12.703], [1.206, 4.994, 17.777], [2.862, 6.339, 19.248], [1.164, 6.542, 21.284], [8.13, 2.317, 17.518], [1.046, 11.848, 21.316], [7.808, 4.986, 17.841], [3.624, 10.532, 16.108], [0.668, 6.338, 14.008], [2.883, 3.934, 19.709], [6.889, 3.839, 15.506], [9.539, 4.972, 15.767], [6.344, 6.36, 19.742], [4.58, 3.874, 21.659]]}, "run_times": ["melt and quench of 2 cells with the learned potential PET-MAD, 64 runs (174 atoms): 3,781 to 7,024 s each on 4 vCPUs (AMD EPYC, Intel Xeon).", "r²SCAN relaxation, 128 runs (174 atoms): 132 to 1,080 s each on 16 vCPUs (AMD EPYC, Intel Xeon).", "HSE06 single point, 3 runs (174 atoms): 662 to 1,084 s each on 16 vCPUs (AMD EPYC, Intel Xeon)."]}